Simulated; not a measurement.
{"formula": "Ga2SbAs", "space_group": "P-4m2", "property": "refractive index and optical absorption", "method": {"name": "r²SCAN+rVV10 by independent particles, moved to HSE06's gap, without excitons, local fields, phonons or spin–orbit coupling", "program": "dft", "known_error": "In our tests on 54 crystals with direct gaps over 1.2 eV, it missed the refractive index measured below the gap by 3% on average, while Abbe numbers were about a quarter too high, and absorption near the edge was often only half the measured."}, "notes": ["The remaining notes are on the crystal's structure and ground state.", "The ground state's two gaps alone don't show whether spin–orbit coupling has inverted the bands.", "With spin–orbit coupling a gap in r²SCAN+rVV10 is usually too narrow, unless the bands are inverted, so it needn't be nearer the real one than the gap without."], "caution": "Some of these results are doubtful; see the notes after them.", "values": {"refractive_index_at_long_wavelengths": 3.59, "electronic_permittivity": 12.9, "refractive_index_at_589_nm": 4.4, "refractive_index_at_589_nm_by_polarisation": {"across c": 4.42, "along c": 4.38}, "birefringence_at_long_wavelengths": 0.033, "birefringence_at_589_nm": 0.037, "abbe_number": null, "onset_of_direct_absorption_at_1_per_μm_eV": 0.77, "onset_above_band_gap_eV": 0.1, "onset_of_direct_absorption_at_10_per_μm_eV": 2.06, "direct_absorption_at_589_nm_per_μm": 12, "efficiency_of_an_ideal_solar_cell_0.5_μm_thick_by_direct_absorption_percent": 20.0}, "structure": {"cell": {"a": 4.157, "c": 5.88}, "sites": [["Ga", "2g", 0, 0.5, 0.2672], ["Sb", "1a", 0, 0, 0], ["As", "1c", 0.5, 0.5, 0.5]], "relaxed_in": "r²SCAN+rVV10", "starting_structure": "an ordered model of a disordered alloy, made by putting other elements into a structure from the Materials Project or the Crystallography Open Database and relaxing it with the learned potential PET-OMat"}, "ground_state": {"method": "r²SCAN+rVV10", "program": "dft", "energy_above_hull_meV_per_atom": 35, "magnetic_order": "none"}, "notes_on_the_results": {"notes": ["Every transition is moved up by 0.36 eV, which makes the least direct gap 0.66 eV, as in HSE06. That is also its band gap.", "The transition across r²SCAN+rVV10's least direct gap, at Γ, is allowed: its Kane energy 2|p|²/m is 7.26 eV, as a mean over polarisations (11 across c and 0.00 along c). That is summed over the 2 transitions within about 0.03 eV of the lowest. Another strong transition lies only 0.10 eV higher, and isn't counted.", "Some polarisation reaches 1 per μm at 0.72 eV, and at 0.81 eV all of them do, a spread of 0.09 eV. By axis, it is first reached at 0.72 eV across c and 0.81 eV along c.", "Up to 8 eV, the mean ε₂, smoothed, has a peak of 27 at 4.5 eV.", "Light of 589 nm lies above the direct gap, so the index there is the real part of a complex one, which we haven't tested and which can change fast with the wavelength. The mean index doesn't rise from 656 nm to 486, where it is 4.08 and 4.04, so it has no Abbe number.", "Sunlight (AM1.5G) offers 61.1 mA/cm² above the band gap of 0.66 eV, of which a film 500 nm thick on a mirror, with no reflection at its front, absorbs 56.0. With only the radiative loss of a perfect absorber with that gap, a film's efficiency would be 20.0%. That is as uncertain as the absorption near the edge.", "The shift exceeds the gap that it corrects, so the strength of the absorption near the edge is uncertain. If p, d or f levels of Sb form a band edge, spin–orbit coupling mixes them, which can shrink the spread between polarisations.", "Spin–orbit coupling, which is left out, narrows the least direct gap by 0.20 eV, and may move the onsets by as much. A solar cell's efficiency could be far from this one.", "The onsets share the error of HSE06's gap. In our tests on 27 semiconductors to which it gave under 1 eV, HSE06 missed the measured gap by 0.2 eV on average.", "The remaining notes are on the crystal's structure and ground state.", "In r²SCAN+rVV10, a gap as narrow as this crystal's is often half the real one, or less."]}, "run_times": {"this_property": ["HSE06 single point with band energies (4 atoms, 245 k-points, bands at 3 k-points): 19 s on 16 vCPUs (AMD EPYC).", "r²SCAN+rVV10 single point with independent-particle optics, 2 runs (4 atoms, 294 k-points): 10 s (1 k-point for the optics, 6 empty bands) and 4.1 min (20 empty bands) on 4 vCPUs (AMD EPYC).", "Together these used 22 vCPU-minutes."]}}